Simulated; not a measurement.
{"formula": "Rh2O3", "space_group": "R-3c", "property": "relaxed structure and ground state", "method": {"name": "r²SCAN+D3", "program": "dft", "in_general": "The crystal is relaxed with density functional theory in a plane-wave PAW code, using r²SCAN+D3, with spin. That is r²SCAN, a meta-GGA functional, with the D3(BJ) correction for dispersion forces. DFT starts from a learned potential's guess (PET-MAD or PET-OMat) where that lies near the starting structure, and from the starting structure too where the guess goes far. A few collinear magnetic orders are tried wherever a moment survives, and the relaxation keeps the starting symmetry unless such an order lowers it. All this is at 0 K, for perfectly ordered crystals, without zero-point energy, spin–orbit coupling or a Hubbard U. D3 adds an attraction between pairs of atoms, whose strength goes by their elements and their numbers of neighbours. It is used with Becke–Johnson damping and without its three-body term. D4 has one, but its pair terms differ too, since they depend on charges and have other fitted numbers. In the binding between layers, chains or molecules, that difference outweighed the triples in about half of 38 crystals that we compared. For some elements the pairs' strength can change abruptly with the number of neighbours, which put steps of up to 75 meV per atom in the energies of their measured crystals as we scaled the cells. Such steps turned up with Cr, Mn, Fe, Co, Ni, Ge, Mo, Tc, Ru, Pd, In, Sn, W, Re, Tl and Pb, though seldom with some of them."}, "values": {"volume_Å3_per_atom": 10.5, "density_g_per_cm3": 8.03, "formation_energy_eV_per_atom": -0.89, "band_gap_eV": 0.99, "least_direct_gap_eV": 1.21, "magnetic_order": "none"}, "structure": {"cell": {"a": 5.128, "c": 13.832}, "sites": [["Rh", "12c", 0, 0, 0.1509], ["O", "18e", 0.3001, 0, 0.25]], "relaxed_in": "r²SCAN+D3", "starting_structure": "a calculated one from the Materials Project", "before_relaxation": {"space_group": "R-3c", "cell": {"a": 5.143, "c": 13.887}, "sites": [["Rh", "12c", 0, 0, 0.1508], ["O", "18e", 0.2999, 0, 0.25]]}}, "notes_on_the_results": {"notes": ["Relaxed Rh₂O₃: space group R-3c, 10 atoms in the primitive cell, 10.50 Å³ per atom, 8.03 g/cm³", "Neighbours: Rh has 6 O (3 at 2.03 and 3 at 2.06 Å) [RhO₆ octahedron, angles 81 to 100°]. O has 4 Rh (2 at 2.03 and 2 at 2.06 Å). The shortest Rh–Rh distance is 2.74 Å.", "Formation energy: −0.890 eV per atom, from fcc Rh (space group Fm-3m) and O₂ molecules.", "Magnetism: no moments survive from a start with parallel spins.", "Band gap (r²SCAN+D3): 0.99 eV, indirect, from Γ to the zone-boundary point k = (0, 0.5, 1). The least direct gap is 1.21 eV, at a point near k = (0, 0.22, 0.27). Here k is in the reciprocal axes of the conventional cell."]}, "run_times": {"this_calculation": ["r²SCAN+D3 single point, 3 runs (10 atoms): from 6 s (432 k-points) to 10 s (108 k-points, spin-polarised) on 4 vCPUs, summing to 24 s.", "r²SCAN+D3 relaxation (10 atoms, 6×6×6 k-mesh, 7 steps): 21 s on 4 vCPUs (AMD EPYC).", "r²SCAN+D3 single point with band energies, 3 runs (10 atoms, 6×6×6 k-mesh): from 5 s (bands at 11 k-points) to 12 s (bands at 162 k-points) on 4 vCPUs (Intel Xeon), summing to 24 s.", "s-dftd3, D3 dispersion energies at several volumes (10 atoms): 1 s on 4 vCPUs (Intel Xeon).", "Together these used 4.7 vCPU-minutes."]}}